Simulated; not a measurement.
{"formula": "Cs3MnZr7Cl20", "space_group": "R-3c", "property": "magnetic ground state among collinear orders", "method": {"name": "r²SCAN+rVV10", "program": "dft", "known_error": "On insulators without a U in our tests, it told rightly whether a magnet has a net moment or is an antiferromagnet in 124 of 135, missed measured ordered moments by 0.4 μB on average, and gave an order to 9 of 22 that really have none. Its competing phases and elements may have used any of our builds. Put on one zero, their energies agreed within 0.13 meV per atom in nine of ten, but about one magnetic run in fifty ended in another state."}, "notes": ["The gap of a halide in r²SCAN+rVV10 is typically 25 to 35% too narrow, by our tests."], "structure": {"cell": {"a": 12.791, "c": 35.066}, "sites": [["Cs", "18d", 0.5, 0, 0], ["Mn", "6b", 0, 0, 0], ["Zr", "6a", 0, 0, 0.25], ["Zr", "36f", 0.0032, 0.1547, 0.0399], ["Cl", "12c", 0, 0, 0.1798], ["Cl", "18e", 0.1856, 0, 0.25], ["Cl", "18e", 0.6611, 0, 0.25], ["Cl", "36f", 0.0033, 0.1648, 0.9149], ["Cl", "36f", 0.0044, 0.4973, 0.1667]], "relaxed_in": "r²SCAN+rVV10", "starting_structure": "a calculated one from the Materials Project"}, "values": {"magnetic_order": "none", "kind_of_order_is_decided_in_this_method": true, "net_moment_μB_per_formula_unit": 0.0}, "ground_state": {"method": "r²SCAN+rVV10", "program": "dft", "energy_above_hull_meV_per_atom": 3}, "notes_on_the_results": {"notes": ["No moments survive from a start with parallel spins."]}}